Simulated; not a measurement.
{"formula": "Mo2Se3S", "space_group": "P-6m2", "property": "second-order optical susceptibility", "method": {"name": "r²SCAN perturbation theory to third order, for the electrons at low frequency with the ions held, on the structure from r²SCAN+rVV10", "program": "The DFT code, with our own scripts for the figures over directions", "known_error": "The error of these figures isn't known, since our tests against measurement counted no such run."}, "notes": ["The response has local fields but no excitons, and keeps r²SCAN's own gap, which is about 0.7 eV on its k-mesh, though a mesh can miss the band edges.", "A direction in square brackets is a lattice vector's."], "caution": "Some of these results are doubtful; see the notes after them.", "values": {"powder_d_pm_per_V": null, "largest_d_with_pump_and_harmonic_polarised_alike_pm_per_V": null}, "structure": {"cell": {"a": 3.27, "c": 25.868}, "sites": [["Mo", "1a", 0, 0, 0], ["Mo", "1b", 0, 0, 0.5], ["Mo", "2h", "1/3", "2/3", 0.2456], ["Se", "2g", 0, 0, 0.1811], ["Se", "2g", 0, 0, 0.3102], ["Se", "2h", "1/3", "2/3", 0.4355], ["S", "2h", "1/3", "2/3", 0.059]], "relaxed_in": "r²SCAN+rVV10", "starting_structure": "a calculated one from the Alexandria database"}, "ground_state": {"method": "r²SCAN+rVV10", "program": "dft", "energy_above_hull_meV_per_atom": 9, "magnetic_order": "none"}, "notes_on_the_results": {"notes": ["This run failed a check, so its figures are only in these notes, as calculated, and aren't given as values. In r²SCAN+rVV10 the least direct gap is only 0.68 eV, under our limit of 0.7 eV, below which a response of third order depends strongly on the gap, and may not be converged.", "d = χ⁽²⁾/2 in pm/V, with x along a and z along c: d₂₂ = −7.74, and symmetry gives the rest.", "Kurtz and Perry's root mean square over orientations, as for a powder, is 5.34 pm/V. With the pump and its harmonic polarised alike, d reaches 7.74 pm/V, along [1 −1 0].", "The electrons' refractive index at low frequency is 3.971 for light polarised across c and 2.563 along it. Miller's ratio, the powder's d over the cube of the mean susceptibility of 11.7, is 0.003 pm/V. The run bounds its own numerical error at 0.01 pm/V in an entry of d.", "The remaining notes are on the crystal's structure and ground state.", "The crystal's relaxation began in space group P3m1 with 12 atoms in the primitive cell, and ended within 0.03 Å of the higher symmetry of space group P-6m2.", "In r²SCAN+rVV10, a gap as narrow as this crystal's is often half the real one, or less."]}, "run_times": {"this_property": ["r²SCAN DFPT Raman tensors and χ⁽²⁾ with their ground state (12 atoms, 49 k-points, 392-point k-mesh for the density and further k-points of its own for the field's response): 8.1 min on 16 vCPUs (AMD EPYC)."]}}